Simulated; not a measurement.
{"defect": "Hf in place of In", "passivant": "H", "place": "3.7 Å into the bixbyite In₂O₃ from interface 1, bixbyite In₂O₃(001) under amorphous Al₂O₃", "stack": "amorphous Al₂O₃ on bixbyite In₂O₃(001)", "series": ["H beside an impurity on one In site of bixbyite In₂O₃ (at In38) in a stack of amorphous Al₂O₃ on bixbyite In₂O₃(001), by the impurity"], "model": "The clean cell has 230 atoms and is 10.2 × 10.2 Å in the plane. It repeats 15 Å of bixbyite In₂O₃ and 12 Å of amorphous Al₂O₃, with no vacuum. The periodic stack has 15 Å of bixbyite In₂O₃(001), at its own lattice, and 12 Å of amorphous Al₂O₃, with two abrupt interfaces and no hydrogen. The glass was melted and quenched between the crystal's faces, with springs to keep the crystal whole, on the learned potential NEP89, and then annealed on the learned potential PET-MAD, while a restraint kept the layers from polarising along the normal. This one was chosen from 8 that r²SCAN relaxed, by their energies, gaps, built-in fields and odd coordinations. r²SCAN aged it by keeping whichever of 140 local disturbances lowered it, and relaxed its atoms and its period. It is one model of many possible local structures. The disorder of so small a cell leaves a built-in field of about 0.5 V/nm in the film, in HSE06, which shifts its levels with depth.", "method": "Plane-wave PAW DFT in our DFT code, with waves that fade out about a cutoff of 510 eV and end at 561, the one k-point (¼, ¼, ¼) and 0.01 eV of Gaussian smearing. The meta-GGA r²SCAN and the screened hybrid HSE06 each relaxed all the atoms, at a fixed lattice. The learned potential PET-MAD, which knows no charge, relaxed 46 starts of the bare defect and 80 with the passivant, and proposed their forms. Rough neutral single points, and then the relaxed states' orbitals, suggested which charges could be stable with the Fermi level between about -0.3 and 2.9 eV on HSE06's scale below. No charge past ±4 was tried, nor past ±2 in a cell that differs from the clean one only by an O atom or an added H. r²SCAN relaxed the likeliest forms, and any that were built by rule, with the charge +1 or 0 when bare and +2 with the passivant. In each charge that the bare defect or the passivated one held, it also relaxed any new form among the lowest two that another learned potential found from those forms and 32 or more distortions. For the bare and the passivated defect that search had two rounds, whose starts and forms are counted together, repeats included. The second had more and other distortions, and handed up to twice as many forms to r²SCAN. HSE06 relaxed the lowest of them, and further starts. Each charge's lowest state was then solved again with a free spin and a search for lower electronic states. A charge counts only if it stays at the defect, and its periodic images are removed by this study's own solution of Komsa and Pasquarello's model for layered dielectrics. The single points are only of the charges that HSE06 holds. So small a cell can't show a shallow level. A layer's band edges are calculated apart, in the same functional on a k-mesh, and lined up by the potential at its inner atoms. They are the bulk material's, and lack a thin layer's confinement, though a monolayer's are those of the lone sheet. A crystal's have r²SCAN's shift from spin–orbit coupling, which nothing else has, and a glass's lie in the tails of its bands. No energy has vibrations or temperature.", "known_errors": "Against 10 measured activation energies of H₂'s reaction with dangling bonds and of the H's loss, with zero-point terms, HSE06 was 0.35 eV off on average (16% of their size). That missed our marks, but beat predicting no change between like cases. The others' mean misses were: HISS 0.36 eV (17%), r²SCAN 0.39 eV (18%). At the Si and Ge of a channel, its barriers counted from H₂ in the gas were on average 0.33 eV too low (21%), and its energies to free an H atom 0.48 eV too high (18%). Some of the measured barriers count from H₂ dissolved in the oxide, which could move that first error by 0.1 eV (6%) either way. Those are all in Si, SiGe, SiC or SiO₂, and no other material's, passivant's or step's energy was checked. r²SCAN's anharmonic X–H stretches were on average 2.6% from 12 measured ones, some of them on free surfaces. That failed our check, as it did no better between like cases than predicting no change. Against 10 measured levels of dangling bonds at Si and SiC under SiO₂, HSE06 was 0.58 eV off on average (28% of the gap). That failed our check, as it did no better between like cases than predicting no change. On Si its +1/0 levels were on average 0.31 eV too low (28%), and its 0/−1 levels 0.13 eV too high (12%). On SiC those of a C adatom over a second-layer C, which may not be the measured centre, were 2.01 eV too high (62%). Against 46 measured levels of main-group defects in bulk crystals, placed in the middle of such stacks' channels, HSE06 gave a value for 43, and was 0.13 eV off on average (7% of the gap). That missed our marks, but beat predicting no change between like cases. Against 24 measured levels of transition metals placed likewise, HSE06 was 0.18 eV off on average (13% of the gap). That passed our check. Against 9 measured levels in insulators, which are less surely assigned, HSE06 gave a value for 7, and was 0.54 eV off on average (8% of the insulator's calculated gap), mostly too low. That missed our marks, but beat predicting no change between like cases. Against 36 measured valence offsets at insulators, HSE06 was 0.73 eV off on average (36% of their size), mostly too low. That missed our marks, but beat predicting no change between like cases. HSE06's isotropic hyperfine couplings were a median of 22% from 9 measured ones. That missed our marks, but beat predicting no change between like cases. A 4×4 k-mesh moved r²SCAN's formation energies of seven defects by up to 0.03 eV (about 1%) in a stack on Si that is 12 Å wide, and a Si vacancy's by 0.18 eV (about 5%) in one of 11 Å. The search for forms had one round unless the method says two, and it can miss a lower one, above all in a glass. After one round, a harder search put some charge over 0.1 eV lower in r²SCAN in 18 of 70 random defects, by 0.55 eV on average (19% of those formation energies) and up to 1.3. After two, a third round did so in 8 of 50 others, by 0.47 eV on average (23% of those formation energies) and up to 1.0. A state with fewer than two unpaired electrons had our DFT code's light search for lower electronic states, and its standard one lowered none of 180 such states. In 139 defects, VASP's r²SCAN levels on the same structures differed by 0.02 eV on average (0.8% of the first layer's HSE06 gap). In 73 cases drawn at random, a wider search from another seed found a passivated form over 0.1 eV lower in r²SCAN for 21, by up to 3.44 eV (74% of its binding energy). In 69 cases, VASP's r²SCAN binding energy on the same structures differed by 0.03 eV on average (0.5%).", "notes": ["The lone interstitial: In HSE06's charge +1 it brings the new bond O84–H231.", "Bare: None of the other charges that were tried gave HSE06 a deep level in that range. This cell can't show a shallow level.", "With the passivant: No other charge was run, as no form had an orbital at the defect that could take one in that range. This cell can't show a shallow level.", "The interstitial H that some binding energies count from isn't at the named place in every charge. In HSE06 its charge +1 lies 3.9 Å into the bixbyite In₂O₃."], "conventions": "Edges, levels and orbitals count from each functional's own valence edge of bixbyite In₂O₃, where that layer comes nearest to the bare defect, though a lone interstitial inside that layer counts from the edge at its own place. A built-in field makes that edge vary with depth, which moves any energy that changes the charge. A binding energy is what it takes to remove the passivant, and a reaction energy is negative where passivation gives energy off. An energy at an edge or at mid-gap has the Fermi level there in bixbyite In₂O₃, and each defect in its lowest held charge. Atoms keep their numbers in the clean stack, added ones follow those, and z runs across the layers. Each near atom is at its periodic image nearest the defect, so a bond may cross the cell's edge. An IAO charge is an atom's charge in our DFT code's intrinsic atomic orbitals.", "band_edges_eV": {"HSE06": {"bixbyite In₂O₃": {"valence": 0.0, "conduction": 2.6}, "amorphous Al₂O₃": {"valence": -0.14, "conduction": 5.3}}, "HISS": {"bixbyite In₂O₃": {"valence": 0.0, "conduction": 3.55}, "amorphous Al₂O₃": {"valence": -0.22, "conduction": 6.29}}, "TASK": {"bixbyite In₂O₃": {"valence": 0.0, "conduction": 2.67}, "amorphous Al₂O₃": {"valence": -0.09, "conduction": 6.03}}, "r²SCAN": {"bixbyite In₂O₃": {"valence": 0.0, "conduction": 1.67}, "amorphous Al₂O₃": {"valence": -0.02, "conduction": 4.35}}, "G₀W₀ from HSE06, in the bulk crystal, on HSE06's scale, with no like correction to the defect's levels": {"known_error": "G₀W₀'s edges aren't shown to be better than the hybrids'. It has no vertex terms or vibrations, its gap of Si is 1.41 eV, or 26% over the 1.12 measured at room temperature, and a start from r²SCAN made seven crystals' gaps 6 to 15% narrower.", "bixbyite In₂O₃": {"valence": -0.86, "conduction": 2.54}}}, "binding_energy_eV": {"against a free H atom": {"at the valence edge": {"HSE06": 4.56, "HISS": 5.12, "r²SCAN": 3.78}, "at mid-gap": {"HSE06": 3.26, "HISS": 3.35, "r²SCAN": 2.95}, "at the conduction edge": {"HSE06": 1.96, "HISS": 1.57, "r²SCAN": 2.11}}, "against interstitial H, as found at one place 7.3 Å into the bixbyite In₂O₃": {"at the valence edge, where HSE06 gives that the charge +1": {"HSE06": -0.51, "r²SCAN": -0.53}, "at mid-gap, where HSE06 gives that the charge +1": {"HSE06": -0.51, "r²SCAN": -0.53}, "at the conduction edge, where HSE06 gives that the charge +1": {"HSE06": -0.51, "r²SCAN": -0.53}}}, "reaction_energy_at_mid-gap_eV": {"exchanging atoms with H₂ molecules": {"HSE06": -0.99, "HISS": -1.08, "r²SCAN": -0.61}}, "effect on the gap of bixbyite In₂O₃": {"bare, it has the charge +1 across the gap, as a fixed charge or an ionised donor; with the passivant, it has the charge +2 across the gap, as a fixed charge or an ionised donor": ["HSE06", "HISS", "r²SCAN"]}, "lowest_held_charges_as_the_Fermi_level_rises_through_that_gap": {"bare": {"HSE06": ["+1"], "HISS": ["+1"], "TASK": ["+1"], "r²SCAN": ["+1"]}, "passivated": {"HSE06": ["+2"], "HISS": ["+2"], "r²SCAN": ["+2"]}}, "charge_transition_levels_eV": {"bare": "No deep level was found.", "passivated": "No deep level was found."}, "agreement_of_the_functionals": {"spread_of_the_binding_energy_at_mid-gap": "0.40 eV, or 12% of HSE06's binding energy", "all_give_the_reaction_with_the_elements_one_sign": true, "all_give_one_effect_on_the_gap": true}, "bare_at_mid-gap_in_HSE06": [{"charge": "+1", "net_spin_moment_mu_B": 0, "atoms": [{"atom": "Hf231", "bonds_angstrom": {"O82": 2.056, "O98": 2.061, "O69": 2.074, "O87": 2.107, "O67": 2.156, "O103": 2.195}, "iao_charge": 1.65}], "new_bonds_angstrom": {"O67–Hf231": 2.16, "O69–Hf231": 2.07, "O82–Hf231": 2.06, "O87–Hf231": 2.11, "O98–Hf231": 2.06, "O103–Hf231": 2.19}, "largest_move_of_a_host_atom_angstrom": {"within 5 Å": 0.12, "beyond": 0.05}, "included_correction_for_periodic_images_eV": 0.09}], "passivated_in_HSE06": [{"charge": "+2", "net_spin_moment_mu_B": 0, "atoms": [{"atom": "Hf231", "bonds_angstrom": {"O82": 2.044, "O98": 2.072, "O69": 2.077, "O87": 2.099, "O67": 2.16, "O103": 2.217}, "iao_charge": 1.64}, {"atom": "H232", "bonds_angstrom": {"O85": 0.978}, "iao_charge": 0.37}, {"atom": "In41", "bonds_angstrom": {"O227": 2.038, "O88": 2.133, "O104": 2.183, "O113": 2.204, "O101": 2.206}, "iao_charge": 1.27, "iao_charge_in_the_clean_stack": 1.25}, {"atom": "O85", "bonds_angstrom": {"H232": 0.978, "In40": 2.274, "In43": 2.282, "In33": 2.301}, "bond_angles_degrees": [78.6, 95.1, 96.1, 106.0, 122.4, 131.6], "iao_charge": -0.74, "iao_charge_in_the_clean_stack": -0.81}], "new_bonds_angstrom": {"O67–Hf231": 2.16, "O69–Hf231": 2.08, "O82–Hf231": 2.04, "O85–H232": 0.98, "O87–Hf231": 2.1, "O98–Hf231": 2.07, "O103–Hf231": 2.22}, "broken_bonds_angstrom": {"In41–O85": 2.83}, "largest_move_of_a_host_atom_angstrom": {"within 5 Å": 0.4, "beyond": 0.14}, "included_correction_for_periodic_images_eV": 0.29, "near_atoms_angstrom": {"Hf231": [0.06, 1.47, -0.16], "H232": [-0.06, -1.47, 0.16], "O103": [1.25, 0.24, 1.25], "O67": [-1.07, 0.27, -1.55], "O98": [-1.41, 0.76, 1.12], "O85": [-0.76, -1.84, 0.73], "O69": [1.57, 0.77, -1.4], "O81": [1.16, -2.04, -1.06], "In33": [-2.5, -0.67, -0.21], "In43": [-0.15, -0.66, 2.59], "In37": [2.66, -0.75, -0.12], "In30": [0.42, -0.74, -2.73], "O87": [1.11, 2.96, 0.88], "O82": [-0.97, 2.99, -1.05], "In40": [0.09, -3.72, -0.22], "In42": [2.68, 1.83, 1.95], "In31": [-2.49, 1.83, -2.41], "O104": [-3.7, -1.65, 1.19], "O113": [-1.53, -2.29, 3.63], "In41": [-2.71, -3.37, 2.1], "O100": [1.62, -4.44, 1.17], "O101": [-1.17, -4.68, 1.21], "O88": [-3.98, -4.47, 0.8], "O227": [-3.29, -4.74, 3.49]}}], "hydrogen's_vibrations_in_r²SCAN": {"charge": "+2", "stretches_with_only_that_bond's_atoms_moving_per_cm": [{"bond": "O85–H232", "length_angstrom": 0.982, "with_H": {"harmonic": 3382, "anharmonic_fundamental": 3121}, "with_D": {"harmonic": 2462, "anharmonic_fundamental": 2324}}], "harmonic_modes_of_its_H_with_all_other_atoms_held_per_cm": [867, 983, 3287], "their_zero_point_energy_eV": {"H": 0.318, "D": 0.225}}, "higher_forms_with_the_passivant": {"charge +2": {"r²SCAN": [{"eV_higher": 0.03, "net_spin_moment_mu_B": 0, "new_bonds_angstrom": {"O67–Hf231": 2.17, "O69–Hf231": 2.09, "O81–H232": 0.98, "O82–Hf231": 2.04, "O87–Hf231": 2.09, "O98–Hf231": 2.06, "O103–Hf231": 2.21}, "broken_bonds_angstrom": {"In32–O81": 2.77}}, {"eV_higher": 0.08, "net_spin_moment_mu_B": 0, "new_bonds_angstrom": {"O67–Hf231": 2.11, "O69–Hf231": 2.18, "O69–H232": 0.99, "O82–Hf231": 2.04, "O87–Hf231": 2.09, "O98–Hf231": 2.01, "O103–Hf231": 2.2}, "broken_bonds_angstrom": {"In30–O69": 2.71}}, {"eV_higher": 0.14, "net_spin_moment_mu_B": 0, "new_bonds_angstrom": {"O67–Hf231": 2.12, "O69–Hf231": 2.06, "O82–Hf231": 2.16, "O82–H232": 0.97, "O87–Hf231": 2.11, "O98–Hf231": 2.05, "O103–Hf231": 2.09}, "broken_bonds_angstrom": {"In31–O82": 2.73}}, {"eV_higher": 0.37, "net_spin_moment_mu_B": 0, "new_bonds_angstrom": {"In46–O117": 2.19, "O67–Hf231": 2.07, "O69–Hf231": 2.06, "O82–Hf231": 2.07, "O87–Hf231": 2.18, "O87–H232": 0.98, "O98–Hf231": 2.05, "O103–Hf231": 2.15}, "broken_bonds_angstrom": {"In42–O87": 2.57, "O117–Al121": 2.73}}, {"eV_higher": 0.41, "net_spin_moment_mu_B": 0, "new_bonds_angstrom": {"O67–Hf231": 2.14, "O69–Hf231": 2.08, "O82–Hf231": 2.0, "O87–Hf231": 2.08, "O98–Hf231": 2.07, "O103–Hf231": 2.32, "O103–H232": 0.99}, "broken_bonds_angstrom": {"In42–O103": 3.04}}, {"eV_higher": 0.57, "net_spin_moment_mu_B": 0, "new_bonds_angstrom": {"O67–Hf231": 2.25, "O67–H232": 0.99, "O69–Hf231": 2.08, "O82–Hf231": 2.03, "O87–Hf231": 2.04, "O98–Hf231": 2.07, "O103–Hf231": 2.18}, "broken_bonds_angstrom": {"In31–O67": 3.13}}]}}, "run_times": ["r²SCAN relaxation in our DFT code, 49 runs (230 to 231 atoms): 50 to 430 s each on 16 vCPUs (AMD EPYC, AMD EPYC 9755, Intel Xeon, Intel Xeon 6975P-C).", "search of the defect's forms with the learned potential PET-MAD, 6 runs (230 to 231 atoms): 117 to 266 s each on 16 vCPUs (AMD EPYC, Intel Xeon).", "r²SCAN single point with a search for lower states in our DFT code, 6 runs (230 to 231 atoms): 100 to 347 s each on 16 vCPUs (AMD EPYC, Intel Xeon, Intel Xeon 6975P-C).", "r²SCAN rough single points on the proposed forms in our DFT code, 13 runs (230 to 231 atoms): 65 to 347 s each on 16 vCPUs (AMD EPYC, Intel Xeon, Intel Xeon 6975P-C).", "relaxations with a learned potential, and not DFT, 11 runs (230 to 231 atoms): 6 to 16 s each on one shared H100.", "HSE06 relaxation in our DFT code, 4 runs (230 to 231 atoms): 176 to 943 s each on 16 vCPUs (AMD EPYC, AMD EPYC 9R45, Intel Xeon, Intel Xeon Platinum 8259CL).", "HSE06 single point with a search for lower states in our DFT code, 3 runs (230 to 231 atoms): 371 to 901 s each on 32 vCPUs (AMD EPYC, AMD EPYC 9755).", "HISS single point with a search for lower states in our DFT code, 3 runs (230 to 231 atoms): 462 to 1,258 s each on 32 vCPUs (AMD EPYC, AMD EPYC 9755, Intel Xeon).", "TASK single point with a search for lower states in our DFT code, 2 runs (230 atoms): 94 to 220 s each on 16 vCPUs (AMD EPYC, Intel Xeon).", "r²SCAN displacements of hydrogen in our DFT code (231 atoms): 358 s on 16 vCPUs (AMD EPYC).", "HSE06 relaxation in our DFT code, 5 runs (231 atoms): 11 to 20 s each on one H200.", "HSE06 single point with a search for lower states in our DFT code, 3 runs (231 atoms): 27 to 30 s each on one H200."]}